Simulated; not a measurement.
{"formula": "Ba3Sr4O7", "space_group": "Immm", "property": "point defect", "of": {"defect": "interstitial Sr"}, "method": {"name": "r²SCAN supercell at one k-point, searched from several starting structures in PBEsol, relaxed in VASP, given its energies by single points in our DFT code, corrected for its size, and set against HSE06's band edges", "program": "VASP 6.6.1 for the supercells' structures, with our DFT code for their energies, our DFT code for the band edges and the permittivity, and pydefect 0.10.1 for the correction", "known_error": "This sort of defect wasn't checked systematically, but donors' levels deeper than 0.1 eV were 0.4 eV from measured ones on average, and anion vacancies' 0.6 eV; formation energies were 0.5 eV off for Schottky and Frenkel pairs, nearly all in halides, and a like calculation of neutral oxygen vacancies was 0.8 eV off. All those tests but the oxygen vacancies' had VASP's energies for the supercells, and not our DFT code's. The cells weren't relaxed again in our DFT code, which would usually change the energies only slightly."}, "notes": ["Charges from +2 to 0 were calculated, in a supercell of 84 atoms whose images lie 11.3 Å apart. There, at one mean-value k-point, away from Γ, VASP relaxed seven defect structures with PBEsol, and then, with r²SCAN, the best at each charge that the defect held. A relaxation stops, often at its first step in the second functional, once it is predicted to gain under 4 meV more in the first or 8 meV in the second, and that gain is counted. One that runs out of steps may have up to 50 meV left. The size correction (after Kumagai and Oba) uses a static permittivity of 28 to 43 by axis.", "Only its likeliest places were calculated, so a lower one may have been missed. Only the nearest neighbours are listed, so longer bonds may be left out. HSE06 often makes so wide a gap too narrow, by a few tenths of an eV or, in the widest, by over 2 eV, so levels may lie further from one edge or both than is given, and one just inside the true gap may be missed. The edges' error also passes into the formation energies of charged states, and of those with a shallow or localised carrier.", "The remaining notes are on the crystal's structure and ground state.", "The gap in r²SCAN is typically 20 to 30% too narrow, by our tests."], "caution": "Some of these results are doubtful; see the notes after them.", "values": {"host_band_gap_eV": 3.86, "stable_charges": [2, 1, 0], "further_charges_may_be_stable": true, "transition_levels": [{"charges": "+2/+1", "above_valence_band_eV": 3.83, "below_conduction_band_eV": 0.02, "kind": "shallow donor"}, {"charges": "+1/0", "above_valence_band_eV": 3.85, "below_conduction_band_eV": 0.0, "kind": "shallow donor"}], "formation_energy_with_fermi_level_at_valence_band_top_eV": {"+2": -2.03, "+1": 1.81, "0": 5.66}, "formation_energy_with_fermi_level_in_mid_gap_eV": 1.83, "growth_for_these_energies": {"favours_the_defect": "most", "chemical_potentials_from_elements_at_0_K_eV": {"Sr": -0.49}, "in_equilibrium_with": ["the phases into which the crystal would decompose, in its place", "solid BaO from the Materials Project", "solid SrO from the Materials Project", "solid Ba₂O from our own calculations"]}, "opposite_growth": {"chemical_potentials_from_elements_at_0_K_eV": {"Sr": -4.85}, "in_equilibrium_with": ["the phases into which the crystal would decompose, in its place", "O₂ gas at 1000 K and 1 bar", "solid SrO from the Materials Project"], "adds_to_formation_energy_eV": 4.36}}, "structure": {"cell": {"a": 3.763, "b": 5.336, "c": 26.466}, "sites": [["Ba", "2a", 0, 0, 0], ["Ba", "4i", 0, 0, 0.1451], ["Sr", "4i", 0, 0, 0.2852], ["Sr", "4i", 0, 0, 0.4282], ["O", "2d", 0.5, 0, 0.5], ["O", "4j", 0.5, 0, 0.0735], ["O", "4j", 0.5, 0, 0.2221], ["O", "4j", 0.5, 0, 0.3597]], "relaxed_in": "r²SCAN", "starting_structure": "a calculated one from the Materials Project"}, "ground_state": {"method": "r²SCAN", "program": "our DFT code", "energy_above_hull_meV_per_atom": 36, "magnetic_order": "none"}, "notes_on_the_results": {"notes": ["Aligned by the mean electrostatic potential, HSE06's valence-band top lies 0.75 eV below r²SCAN's, and its conduction-band bottom 0.33 eV above r²SCAN's, whose gap is 2.78 eV with the supercell's settings. Unless it is said below, a deep level stays put while those edges move, so its depth changes by that edge's shift.", "The formation energies and levels are from single points in our DFT code with r²SCAN, at the same k-point, on the structures that VASP relaxed: the perfect cell's and the defect's at charges of +2, +1 and 0. The elements' energies are our DFT code's too, as the chemical potentials are. The structures, the spins, the orbitals that decide which states count and the band masses are VASP's. So are r²SCAN's own gap and band edges above.", "The level (+2/+1) is shallow: no deeper state of its electron was found by a search that began in PBEsol, and a hydrogen-like model with a calculated band mass of 0.5 free-electron masses binds it by roughly 0.021 eV. The level (+1/0) is shallow: no deeper state of its electron was found by a search that began in PBEsol, and a hydrogen-like model with a calculated band mass of 0.5 free-electron masses binds it by under 0.01 eV.", "At a charge of +2, it has 4 O at 2.29 to 2.34 Å.", "At a charge of 0 it or the atoms near it can rearrange, but the best such structure that was found misses being stable by 0.24 eV where it comes nearest: it has 4 O at 2.34 Å and 2 Sr at 2.78 Å.", "These energies put the crystal 36 meV per atom above its competing phases of other formulas, so it is taken as level with them, which narrows the chemical potentials' range or fixes them. From its element at 0 K, whatever else that would form, it costs 0.49 eV less.", "No run was made at a negative charge, since the search stops where PBEsol shows no level of the defect's own for more electrons, so such a state isn't ruled out.", "O₂ is taken as no richer than at 1000 K and 1 bar, and all else is at 0 K. With the Fermi level less than 1.01 eV above the valence-band top its energy is below zero, so it would form until it had pushed the Fermi level back."]}, "run_times": {"this_property": ["Our DFT code, r²SCAN single point, 5 runs: from 7 s (14 atoms, 48 k-points) to 86 s (85 atoms, 1 k-point, spin-polarised, charged cell) on 4 vCPUs (Intel Xeon), summing to 3.7 min.", "Our DFT code, HSE06 single point with band energies (14 atoms, 49 k-points, bands at 3 k-points): 86 s on 16 vCPUs (AMD EPYC).", "Our DFT code, r²SCAN single point with band energies (14 atoms, 120 k-points, bands at 4 k-points): 12 s on 4 vCPUs (Intel Xeon 6975P-C).", "Our DFT code, r²SCAN DFPT Γ-point phonons, permittivity and Born charges with their ground state (14 atoms, 49 k-points, further k-points of its own for the field's response): 91 s on 4 vCPUs (Intel Xeon 6975P-C).", "pydefect, finite-size charge corrections, 7 runs: 3 to 4 s each on 4 vCPUs (AMD EPYC), summing to 27 s.", "Its runs, timed or not, include those on the perfect crystal, and any on an element, but not those behind its hull of competing phases."]}}